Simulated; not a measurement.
{"formula": "BiO(NO3)", "space_group": "Pcca", "property": "dielectric response", "method": {"name": "r²SCAN perturbation theory for the field, and r²SCAN+rVV10 finite displacements for the vibrations, at 0 K", "program": "dft", "known_error": "In our tests of r²SCAN on salts of Pb or Bi, without spin–orbit coupling, the static permittivity was typically 17% from the measured one and up to 68% (12 crystals), and no electronic permittivity under 10 was compared with a measurement."}, "notes": ["The indices and the reflectance, at normal incidence, hold well below the gap and above the vibrations, and the polarisability is by Clausius and Mossotti's relation. A single permittivity is a mean over directions, and the single index and the reflectance follow from the mean electronic permittivity. The principal indices are listed lowest first, and the birefringence is their spread.", "Tensors have x along a and y in the plane of a and b, and a Born tensor is that of the atom at its site's listed position, with a row for each direction of the field. An element's sites are numbered in the structure's order.", "The listed frequencies are harmonic, at Γ and transverse, with each degenerate set given once. Stability away from Γ wasn't calculated.", "The remaining notes are on the crystal's structure and ground state.", "Without spin–orbit coupling, a wide gap in r²SCAN+rVV10 of an oxide of Bi is typically within about 10% of the measured edge of absorption.", "With spin–orbit coupling a gap in r²SCAN+rVV10 is usually too narrow, so it needn't be nearer the real one than the gap without."], "structure": {"cell": {"a": 5.63, "b": 9.223, "c": 5.646}, "sites": [["Bi", "4c", 0, 0.1321, 0.25], ["N", "4c", 0, 0.6366, 0.25], ["O", "4c", 0, 0.5067, 0.25], ["O", "4d", 0.25, 0, 0.0141], ["O", "8f", 0.1351, 0.2896, 0.8878]], "relaxed_in": "r²SCAN+rVV10", "starting_structure": "a guess, made by putting other elements into another crystal's structure, and relaxing or resizing it with learned potentials"}, "values": {"static_permittivity": 29.7, "electronic_permittivity": 4.52, "ionic_permittivity": 25.2, "refractive_index": 2.13, "principal_refractive_indices": [2.109, 2.132, 2.136], "birefringence": 0.027, "reflectance_below_the_gap": 0.13, "electronic_polarisability_Å3_per_formula_unit": 9.44, "static_permittivity_tensor": [[43.2, 0, 0], [0, 11.1, 0], [0, 0, 34.8]], "electronic_permittivity_tensor": [[4.54, 0, 0], [0, 4.45, 0], [0, 0, 4.56]], "born_charges_e": [{"site": "Bi", "mean": 4.67, "tensor": [[5.11, 0, 0.14], [0, 3.76, 0], [-0.32, 0, 5.14]]}, {"site": "N", "mean": 2.59, "tensor": [[1.85, 0, 2.26], [0, 3.99, 0], [2.25, 0, 1.93]]}, {"site": "O1", "mean": -1.09, "tensor": [[-0.35, 0, -0.41], [0, -2.54, 0], [-0.36, 0, -0.37]]}, {"site": "O2", "mean": -2.79, "tensor": [[-3.22, 0.17, 0], [0.23, -1.92, 0], [0, 0, -3.25]]}, {"site": "O3", "mean": -1.69, "tensor": [[-1.7, 0.88, -0.65], [0.77, -1.65, 0.78], [-0.64, 0.88, -1.72]]}], "infrared_active_frequencies_cm-1": [45, 63, 66, 79, 91, 102, 136, 157, 175, 179, 197, 212, 229, 235, 265, 339, 478, 690, 704, 709, 800, 800, 1045, 1173, 1175, 1559], "permittivity_that_each_adds": [2.9, 1.65, 1.85, 0.01, 4.78, 4.87, 1.67, 0.33, 1.92, 1.21, 0.53, 0.75, 0.0, 0.03, 1.41, 0.42, 0.32, 0.0, 0.01, 0.01, 0.0, 0.0, 0.05, 0.16, 0.16, 0.15], "other_optical_frequencies_cm-1": [48, 58, 72, 80, 86, 89, 92, 110, 138, 149, 154, 160, 161, 170, 187, 201, 204, 226, 234, 238, 239, 264, 276, 368, 404, 423, 489, 507, 685, 685, 685, 706, 711, 800, 800, 1043, 1043, 1058, 1172, 1175, 1553, 1555, 1619], "highest_polar_longitudinal_frequency_cm-1": 1639}, "ground_state": {"method": "r²SCAN+rVV10", "program": "dft", "energy_above_hull_meV_per_atom": 0, "magnetic_order": "none"}, "notes_on_the_results": {"notes": ["Light that passes straight through the layers has indices of 2.132 and 2.136, which differ by 0.004.", "For a field straight across the layers the static permittivity is 11.1. Of the 25.2 that the ions add to the mean permittivity, 4.87 comes from the vibration at 102 cm⁻¹ (kinetic energy 77% O and 15% Bi), 4.78 from that at 91 cm⁻¹ (62% O, 23% Bi and 15% N) and 2.90 from that at 45 cm⁻¹ (79% O, 11% N and 10% Bi). The polar vibrations' mean frequency, weighted by what each adds and taken over inverse squares, is 84 cm⁻¹.", "The lowest optical vibration's kinetic energy is 79% O, 11% N and 10% Bi, and the highest one's 65% N and 35% O.", "The structure's symmetry forbids piezoelectricity."]}, "run_times": {"this_property": ["r²SCAN+rVV10 finite-difference Γ-point phonons with their ground state (24 atoms, 36 k-points): 50 s on 16 vCPUs (AMD EPYC).", "r²SCAN DFPT permittivity and Born charges with their ground state (24 atoms, 36 k-points, further k-points of its own for the field's response): 15 s on 16 vCPUs (AMD EPYC).", "Together these used 17 vCPU-minutes."]}}